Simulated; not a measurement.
{"material": "amorphous SiO₂/largely crystalline HfO₂ with an oxide layer of 75% Dy and 25% Sm", "family": "dipole layers between amorphous silica and largely crystalline hafnia", "design": {"dopant": "Dy", "codopant": "Sm", "share": 25}, "added_cations_1e14_per_cm2": {"Dy": 5.44, "Sm": 1.81}, "method": "Learned potentials made this structure. NEP89 quenched the two films, and PET-MAD relaxed them, and then, with every mass set to 25 u, melted the middle of the stack at 5000 K, held it at 3200 K for 4.5 ps, cooled it to 1400 K in 9 ps and then to 100 K, and relaxed it. r²SCAN in our DFT code at 500 eV (PAW, Γ point, dipole correction) then relaxed it for up to 12 steps, towards 0.12 eV/Å. Atoms tagged 0 stayed where the potentials put them, and those tagged 2 moved as one body. The undoped stacks' and crystalline oxides' values were calculated beforehand in our DFT code, with the same PAW files. A threshold shift is the vacuum step of a blank, which is the same stack with a layer of HfO₂, less this stack's. The learned potential is poor for open 4f shells, so it melted Y in place of Dy, and only the DFT relaxation tells the two apart. There Dy is trivalent, with its 4f electrons held in the core, so their levels are left out of the gap. The learned potential is poor for open 4f shells, so it melted Y in place of Sm, and only the DFT relaxation tells the two apart. There Sm is trivalent, with its 4f electrons held in the core, so their levels are left out of the gap.", "check_against_measurements": "This method missed its check: for six elements, differences between mean shifts were 0.32 V off, where 0.25 was allowed and predicting no change gives 0.44. That supports a large change's direction, and not its size. The other quantities are unchecked. Measured with Dy alone, in other stacks: about −0.25 V from a 1 nm cap, of which an unknown share reached the interface (Van Elshocht et al., Journal of Vacuum Science and Technology B 27, 209, 2009). No measured shift was compared for Sm.", "limits": "There is no silicon channel, gate metal or fixed charge, and the layer was put at the interface by hand. The potentials have no explicit long-range electrostatics. PET-MAD's energies favour large dipoles more than r²SCAN's do, so it probably exaggerates differences between layers. The slab's free faces can set its gap. The melt's height is fixed by an assumed volume for each oxide, which the added thickness mostly repeats.", "note": "This is one small glass. Its step scatters from glass to glass by 0.6 to 1.2 V, depending on the layer, so only the mean of many is a prediction. A state's shares are as our DFT code divides it among the atoms, and another division would give other shares.", "caution": "Some of these results are doubtful; see the notes after them.", "zero_of_the_shifts": "The blank only adds HfO₂ to HfO₂, which should shift nothing, yet its vacuum step lies 0.26 ± 0.05 V from that of the stack with no layer, for an unknown cause. So the zero of these shifts is unsure by about that much, and those from the blank were mostly more negative than the measured ones.", "threshold_shift_of_all_cells_V": {"mean": -0.396, "standard_error": 0.062, "cells": 128, "mean_from_the_stack_with_no_layer": -0.131}, "r2SCAN": {"vacuum_step_hafnia_less_silica_eV": -0.816, "slab_gap_eV": 3.844, "highest_filled_state_shares": {"O": 0.95, "Si": 0.0, "Hf": 0.04, "Dy": 0.0, "Sm": 0.0}, "lowest_empty_state_shares": {"O": 0.45, "Si": 0.0, "Hf": 0.53, "Dy": 0.01, "Sm": 0.0}, "threshold_shift_V": 0.082, "largest_force_left_eV_per_angstrom": 0.09, "dopants": {"Dy": {"effective_coordination_number": 5.64, "oxygen_bond_angstrom": 2.283, "share_of_its_oxygens_on_Si": 0.47, "share_of_its_oxygens_on_Hf": 0.7}, "Sm": {"effective_coordination_number": 4.72, "oxygen_bond_angstrom": 2.276, "share_of_its_oxygens_on_Si": 0.9, "share_of_its_oxygens_on_Hf": 0.3}}, "Si_O_Si_bridges": 38, "oxygens_on_one_Si": 20, "O_O_bonds": 0}, "structure_from_the_learned_potentials": {"cell_angstrom": [10.5, 10.5, 29.0], "elements": "O O Si O O O O O O O Si O O O Si Si O O Si Si O O Si Si O O Si O Si Si O Si Si Si Si Si O Si Si O Si O Si O O O O O Si O O O O O O Si O O O O O O O Si O O Si O O O O O O Hf Hf Hf O O O Hf O O O O O Hf O O O Hf Hf Hf O O O Hf O O O O O Hf O O O O O O O Hf O O O O Hf O Hf O O Hf Hf O O O Hf O O O O O Hf O Hf Hf Hf Hf O Hf O O O Hf O Hf O O Dy Dy O O O O O Dy Sm O Dy Sm O Dy O Dy O O", "tags": "10100010110100101111011010000011100011111111101011110000100000100001011122112221211122111112122221211212212122121111121221112222222111121112222111111111111111111111", "positions_angstrom": [[9.014, 9.06, 9.909], [10.096, 2.97, 5.954], [3.419, 9.735, 14.117], [10.276, 7.886, 8.078], [8.275, 9.634, 7.434], [0.673, 5.413, 7.196], [8.193, 2.344, 10.279], [6.567, 9.819, 5.289], [1.048, 6.059, 9.607], [3.74, 8.141, 14.34], [7.968, 6.648, 6.303], [3.281, 6.06, 12.055], [10.433, 0.871, 7.499], [6.603, 4.826, 8.295], [10.447, 6.735, 15.756], [10.237, 1.318, 5.944], [5.176, 7.756, 11.773], [8.542, 8.588, 18.052], [7.956, 0.998, 14.783], [1.196, 4.76, 10.592], [8.426, 7.992, 5.448], [3.899, 1.963, 11.074], [4.862, 6.176, 12.038], [3.906, 7.888, 7.853], [0.914, 5.202, 12.192], [9.047, 0.356, 5.32], [1.273, 0.52, 8.33], [5.052, 3.951, 6.474], [8.095, 9.594, 5.821], [8.754, 8.41, 8.386], [5.672, 5.146, 10.971], [5.57, 8.354, 10.318], [3.215, 2.56, 9.718], [2.573, 0.771, 5.79], [4.541, 2.48, 6.925], [5.128, 10.182, 5.954], [6.274, 9.768, 10.374], [10.327, 4.722, 13.389], [0.042, 9.392, 10.651], [0.672, 8.197, 11.461], [6.766, 5.553, 9.785], [6.603, 7.174, 9.805], [3.943, 1.599, 12.652], [2.578, 4.002, 10.156], [10.5, 3.64, 10.64], [2.347, 10.496, 7.226], [7.432, 2.466, 15.205], [4.578, 6.407, 7.704], [9.054, 3.619, 9.878], [0.25, 3.471, 14.351], [8.234, 5.01, 10.208], [0.157, 6.143, 14.248], [7.896, 7.128, 7.872], [5.435, 1.147, 6.636], [3.135, 2.264, 6.128], [9.962, 4.317, 6.917], [1.872, 2.127, 16.371], [4.354, 2.448, 8.531], [2.32, 7.533, 7.615], [6.473, 6.124, 5.946], [8.878, 5.3, 6.193], [1.109, 0.936, 5.109], [4.228, 8.373, 9.363], [0.96, 6.769, 8.09], [9.624, 3.639, 8.363], [4.681, 8.892, 6.84], [5.628, 5.337, 7.097], [1.93, 1.738, 9.164], [3.78, 10.468, 5.03], [3.969, 0.179, 15.335], [4.098, 10.472, 12.781], [0.987, 9.894, 9.439], [5.775, 5.674, 21.959], [7.03, 2.172, 23.54], [6.868, 3.354, 17.03], [4.778, 2.066, 19.284], [8.498, 5.676, 22.146], [5.776, 2.173, 21.958], [5.738, 0.423, 23.915], [2.531, 6.635, 18.043], [5.736, 7.429, 23.915], [9.112, 0.224, 20.102], [0.351, 10.087, 17.757], [2.575, 1.986, 13.491], [0.483, 3.925, 23.907], [9.614, 7.425, 22.433], [1.785, 9.743, 13.86], [4.542, 0.552, 20.457], [6.128, 9.632, 18.874], [3.65, 2.55, 15.403], [1.925, 0.996, 18.138], [7.032, 9.171, 23.54], [3.836, 0.472, 18.041], [3.25, 2.175, 22.154], [5.778, 9.17, 21.957], [9.612, 3.924, 22.432], [0.484, 0.424, 23.908], [4.349, 7.247, 20.333], [8.5, 9.174, 22.146], [4.68, 3.897, 20.277], [6.985, 7.086, 19.484], [4.362, 7.427, 22.445], [5.011, 2.558, 17.034], [8.179, 7.423, 23.963], [2.924, 3.925, 23.967], [1.429, 6.722, 16.366], [5.736, 3.927, 23.915], [9.625, 3.786, 20.308], [8.177, 3.925, 23.959], [1.775, 9.173, 23.54], [6.936, 4.934, 18.352], [0.482, 7.424, 23.908], [7.761, 0.823, 13.22], [9.419, 7.829, 20.358], [5.429, 5.678, 19.709], [1.826, 10.436, 19.869], [9.299, 9.711, 16.567], [0.526, 5.669, 21.951], [2.735, 2.541, 19.257], [1.776, 5.672, 23.539], [7.031, 5.675, 23.54], [4.264, 5.647, 18.042], [6.602, 4.874, 15.733], [1.695, 7.772, 19.419], [9.613, 0.425, 22.434], [3.248, 9.177, 22.154], [2.924, 0.425, 23.97], [3.248, 5.676, 22.153], [0.523, 2.172, 21.952], [8.179, 0.423, 23.962], [4.364, 0.425, 22.446], [3.674, 8.22, 17.528], [7.667, 6.655, 17.555], [0.312, 9.133, 19.724], [7.56, 8.921, 19.987], [4.364, 3.927, 22.443], [6.83, 2.252, 18.996], [8.79, 2.195, 19.445], [1.303, 4.856, 18.46], [0.525, 9.17, 21.952], [8.496, 2.174, 22.146], [1.777, 2.174, 23.539], [2.922, 7.425, 23.968], [1.19, 3.626, 19.949], [8.821, 2.824, 17.479], [9.818, 8.2, 15.507], [5.299, 9.596, 16.815], [3.748, 9.221, 19.637], [8.777, 4.604, 13.06], [9.429, 5.829, 16.653], [9.589, 0.769, 15.152], [3.484, 4.444, 15.391], [5.514, 5.756, 13.469], [0.591, 1.065, 13.494], [6.804, 3.992, 13.634], [7.399, 10.402, 15.903], [0.242, 3.636, 16.686], [7.9, 0.418, 11.088], [4.993, 2.471, 13.573], [1.851, 7.327, 12.964], [6.338, 7.562, 16.487], [4.77, 6.22, 15.506], [10.138, 0.137, 11.644], [0.333, 2.258, 18.743]]}, "structure_after_r2SCAN": {"cell_angstrom": [10.5, 10.5, 29.0], "elements": "O O Si O O O O O O O Si O O O Si Si O O Si Si O O Si Si O O Si O Si Si O Si Si Si Si Si O Si Si O Si O Si O O O O O Si O O O O O O Si O O O O O O O Si O O Si O O O O O O Hf Hf Hf O O O Hf O O O O O Hf O O O Hf Hf Hf O O O Hf O O O O O Hf O O O O O O O Hf O O O O Hf O Hf O O Hf Hf O O O Hf O O O O O Hf O Hf Hf Hf Hf O Hf O O O Hf O Hf O O Dy Dy O O O O O Dy Sm O Dy Sm O Dy O Dy O O", "tags": "10100010110100101111011010000011100011111111101011110000100000100001011122112221211122111112122221211212212122121111121221112222222111121112222111111111111111111111", "positions_angstrom": [[8.984, 9.068, 9.89], [10.096, 2.97, 5.954], [3.326, 9.746, 13.971], [10.276, 7.886, 8.078], [8.275, 9.634, 7.434], [0.673, 5.413, 7.196], [8.07, 2.659, 10.364], [6.567, 9.819, 5.289], [1.068, 6.095, 9.6], [3.66, 8.16, 14.202], [7.968, 6.648, 6.303], [3.274, 6.271, 11.76], [10.433, 0.871, 7.499], [6.603, 4.826, 8.295], [10.354, 6.741, 15.596], [10.237, 1.318, 5.944], [5.292, 7.874, 11.742], [8.449, 8.572, 17.83], [7.818, 1.016, 14.609], [1.257, 4.8, 10.561], [8.426, 7.992, 5.448], [3.911, 1.954, 10.978], [4.85, 6.315, 11.942], [3.906, 7.888, 7.853], [1.028, 5.19, 12.165], [9.047, 0.356, 5.32], [1.273, 0.52, 8.33], [5.052, 3.951, 6.474], [8.095, 9.594, 5.821], [8.754, 8.41, 8.386], [5.769, 5.245, 10.974], [5.532, 8.442, 10.244], [3.197, 2.569, 9.669], [2.573, 0.771, 5.79], [4.541, 2.48, 6.925], [5.128, 10.182, 5.954], [6.188, 9.868, 10.155], [10.327, 4.716, 13.247], [-0.003, 9.416, 10.634], [0.567, 8.209, 11.459], [6.799, 5.658, 9.728], [6.529, 7.258, 9.692], [3.887, 1.574, 12.539], [2.609, 4.025, 10.095], [10.513, 3.729, 10.612], [2.347, 10.496, 7.226], [7.349, 2.506, 14.998], [4.578, 6.407, 7.704], [9.059, 3.805, 9.876], [0.172, 3.433, 14.184], [8.333, 5.265, 10.086], [0.139, 6.108, 14.129], [7.896, 7.128, 7.872], [5.435, 1.147, 6.636], [3.135, 2.264, 6.128], [9.962, 4.317, 6.917], [1.743, 2.091, 16.121], [4.354, 2.448, 8.531], [2.32, 7.533, 7.615], [6.473, 6.124, 5.946], [8.878, 5.3, 6.193], [1.109, 0.936, 5.109], [4.148, 8.386, 9.365], [0.96, 6.769, 8.09], [9.624, 3.639, 8.363], [4.681, 8.892, 6.84], [5.628, 5.337, 7.097], [1.894, 1.772, 9.132], [3.78, 10.468, 5.03], [3.875, 0.213, 15.152], [4.005, 10.447, 12.622], [0.977, 9.898, 9.437], [5.641, 5.61, 21.671], [6.896, 2.108, 23.252], [6.757, 3.354, 16.813], [4.667, 2.007, 19.021], [8.364, 5.612, 21.857], [5.642, 2.108, 21.67], [5.604, 0.359, 23.627], [2.448, 6.571, 17.853], [5.602, 7.364, 23.626], [8.999, 0.174, 19.837], [0.233, 10.053, 17.466], [2.5, 2.001, 13.308], [0.349, 3.86, 23.619], [9.48, 7.36, 22.145], [1.698, 9.759, 13.734], [4.388, 0.499, 20.187], [6.019, 9.648, 18.629], [3.535, 2.59, 15.217], [1.808, 0.936, 17.87], [6.898, 9.106, 23.252], [3.712, 0.394, 17.785], [3.116, 2.111, 21.866], [5.644, 9.105, 21.669], [9.479, 3.86, 22.144], [0.35, 0.359, 23.619], [4.189, 7.158, 20.043], [8.366, 9.109, 21.858], [4.545, 3.841, 20.006], [6.83, 7.092, 19.238], [4.228, 7.363, 22.157], [4.896, 2.549, 16.822], [8.046, 7.358, 23.675], [2.791, 3.86, 23.679], [1.322, 6.831, 16.226], [5.603, 3.862, 23.627], [9.516, 3.739, 20.034], [8.043, 3.86, 23.671], [1.641, 9.109, 23.252], [6.882, 4.905, 18.168], [0.349, 7.36, 23.619], [7.551, 0.804, 13.064], [9.298, 7.763, 20.079], [5.339, 5.616, 19.452], [1.691, 10.375, 19.593], [9.16, 9.684, 16.326], [0.392, 5.604, 21.663], [2.621, 2.478, 18.98], [1.642, 5.608, 23.251], [6.898, 5.61, 23.252], [4.202, 5.581, 17.772], [6.511, 4.908, 15.571], [1.593, 7.744, 19.172], [9.479, 0.361, 22.146], [3.114, 9.112, 21.866], [2.79, 0.361, 23.681], [3.114, 5.612, 21.865], [0.389, 2.108, 21.664], [8.045, 0.359, 23.674], [4.23, 0.361, 22.158], [3.623, 8.121, 17.272], [7.579, 6.632, 17.348], [0.174, 9.075, 19.426], [7.428, 8.905, 19.739], [4.23, 3.862, 22.155], [6.719, 2.234, 18.762], [8.674, 2.15, 19.193], [1.222, 4.796, 18.222], [0.391, 9.105, 21.664], [8.362, 2.109, 21.858], [1.643, 2.11, 23.251], [2.788, 7.36, 23.68], [1.086, 3.543, 19.701], [8.702, 2.807, 17.248], [9.651, 8.159, 15.277], [5.197, 9.577, 16.576], [3.612, 9.167, 19.361], [8.8, 4.672, 12.836], [9.361, 5.802, 16.48], [9.448, 0.765, 14.946], [3.319, 4.476, 15.224], [5.351, 5.822, 13.395], [0.527, 1.096, 13.392], [6.739, 4.054, 13.343], [7.259, 10.431, 15.726], [0.12, 3.601, 16.494], [7.826, 0.559, 10.908], [4.912, 2.452, 13.465], [1.816, 7.338, 12.904], [6.281, 7.57, 16.291], [4.656, 6.248, 15.435], [10.097, 0.209, 11.556], [0.216, 2.21, 18.476]]}, "notes_on_the_results": {"known_limit": "Where our DFT code holds a lanthanide's 4f shell in the core, it uses pslibrary's PAW files with an added f projector. That projector was set by agreement with VASP, so a repeat in VASP isn't wholly independent. "}, "run_times": ["melt and quench of 2 cells with the learned potential PET-MAD, 64 runs (164 atoms): 2,102 to 5,793 s each on 4 vCPUs (AMD EPYC, Intel Xeon).", "r²SCAN relaxation in our DFT code, 128 runs (164 atoms): 162 to 1,256 s each on 16 vCPUs (AMD EPYC, Intel Xeon).", "HSE06 single point in our DFT code, 4 runs (164 atoms): 432 to 1,277 s each on 16 vCPUs (AMD EPYC, Intel Xeon)."]}